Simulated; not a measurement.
{"material": "amorphous Mg₀.₇Ta₀.₃O₁.₄₅ on monolayer MoS₂", "family": "amorphous insulators on monolayer channels", "design": {"channel": "MoS2", "host": "Mg", "guest": "Ta", "share": 0.3, "nitrogen": 0}, "what": "one periodic stack of amorphous Mg₀.₇Ta₀.₃O₁.₄₅ and monolayer MoS₂, with two interfaces", "formula": "Mg37Mo12Ta16H8O81S24", "method": "A stack is periodic, with one perfect trigonal prismatic sheet of 12 formula units between the two faces of a film of the insulator. The film was melted and quenched alone by the learned potential PET-MAD, with every mass set to 25 u, and four hydrogens on each face, which extra anions balance (two H₂O in an oxide). Restraints kept it within 21 Å, the anions apart, and each hydrogen on an anion near its face. That potential, with D3's dispersion, laid the sheet on the film and set the stack's height. Then r²SCAN+rVV10 relaxed its atoms for up to about eight steps at Γ, and r²SCAN at one other k-point lined up the sheet and the film's middle by the potentials at their atoms. The insulator's edges are medians over 6 cells of the glass alone, which PET-MAD quenched and r²SCAN relaxed. They are from PBE0 with 1/ε∞ of exact exchange, in one snapshot of PET-MAD's zero-point and 300 K vibrations. The sheet is cut from the 2H crystal, as r²SCAN+rVV10 relaxes that. Its edges are the free sheet's in HSE06, each moved as spin–orbit coupling moves r²SCAN's. The code is our DFT code, but for the crystal, the spin–orbit shifts and the glass's ε∞, which are VASP's.", "check_against_measurements": {"summary": "This method failed its check, against 20 barriers for holes by photoemission on MoS₂ and WS₂ of one or more layers. A change of insulator was 1.31 eV off (root mean square), where 0.5 was allowed and predicting no change gives 1.28. The values were 1.0 eV off, and the worst, one each of TiO₂ and ZnO, 2.5 eV. Three changes of channel on silica were 0.95 eV off, against 0.57. Six conduction edges by internal photoemission were from 0.4 eV too low to 1.4 eV too high. These figures are from before hydrogen was tethered to the anions in the melt. The channel's gap, which the barrier for electrons subtracts, is unchecked, as are the density, the permittivity and the bonds.", "properties": {}}, "caveats": ["The barriers rest on the dipoles of the film's faces, which the potential and the assumed amount of hydrogen set, and the standard errors leave that out. The potential feels no long-range field, and nothing keeps a film unpolarised. So a stack's barriers are for the film's middle, between faces whose own can differ by 2 eV. An insulator that is grown on a sheet may meet it quite differently, and its screening of the sheet's gap isn't included.", "A stack has a gap if r²SCAN gives it over 0.3 eV at its one k-point. The others are averaged in, and the mean is unsound if they are the majority.", "By our own rule, a cell is partly crystallised if its cations' strongest Bragg peak is over half a perfect crystal's. Glassy ones have 0.15 to 0.4 of it, and some lie between.", "The hybrid's gaps of these glasses can miss those of real films by about 2 eV either way. Silica's is 9.9 eV against a measured 8.9 (Afanas'ev and Stesmans, 2000).", "The quick quench leaves defects in some films, such as molecules of water, or silicon with under four anions."], "this_stack": {"electron_barrier_ev": 2.775, "hole_barrier_ev": 1.38, "r2scan_gap_at_one_k_point_ev": 1.396}, "mean_of_all_stacks": {"electron_barrier_ev": 2.733, "hole_barrier_ev": 1.422, "percent_with_a_gap": 100.0}, "partly_crystallised": false, "strongest_bragg_peak_of_the_cations": 0.241, "closest_pair_across_without_hydrogen": {"atoms": "S–O", "angstrom": 2.96}, "hydrogens_on_no_anion": 0, "oxygens_with_two_or_more_hydrogens": 1, "quench_ps": 15.0, "structure_from_learned_potential": {"lattice_angstrom": [[11.0, 0.0, 0.0], [-5.5, 9.526, 0.0], [0.0, 0.0, 25.189]], "sites_fractional": [["Mo", 0.1693, 0.6696, 0.0533], ["S", 0.8378, 0.3389, 0.9912], ["S", 0.8358, 0.3363, 0.1149], ["Mo", 0.3363, 0.0047, 0.0523], ["S", 0.0012, 0.6713, 0.993], ["S", 0.0025, 0.6707, 0.1153], ["Mo", 0.17, 0.1707, 0.0528], ["S", 0.837, 0.8368, 0.9914], ["S", 0.8362, 0.8377, 0.1148], ["Mo", 0.3365, 0.5031, 0.0532], ["S", 0.0046, 0.1718, 0.9912], ["S", 0.0035, 0.1702, 0.1145], ["Mo", 0.5027, 0.8361, 0.0518], ["S", 0.1705, 0.5027, 0.9919], ["S", 0.1698, 0.503, 0.1151], ["Mo", 0.5028, 0.337, 0.0528], ["S", 0.1688, 0.0036, 0.9911], ["S", 0.1708, 0.0051, 0.1147], ["Mo", 0.6702, 0.6706, 0.0529], ["S", 0.3365, 0.3372, 0.9912], ["S", 0.3364, 0.337, 0.1148], ["Mo", 0.8386, 0.0038, 0.0523], ["S", 0.5029, 0.6689, 0.9909], ["S", 0.5035, 0.6713, 0.1143], ["Mo", 0.6697, 0.1717, 0.0521], ["S", 0.335, 0.8365, 0.9908], ["S", 0.3379, 0.8393, 0.1137], ["Mo", 0.8352, 0.5032, 0.0536], ["S", 0.5025, 0.1712, 0.9907], ["S", 0.503, 0.1707, 0.1143], ["Mo", 0.003, 0.8383, 0.0536], ["S", 0.6698, 0.5037, 0.9913], ["S", 0.6687, 0.5039, 0.1149], ["Mo", 0.0034, 0.3368, 0.0532], ["S", 0.6706, 0.0041, 0.9905], ["S", 0.6711, 0.004, 0.1122], ["Mg", 0.1941, 0.7287, 0.8313], ["O", 0.1968, 0.2357, 0.721], ["Ta", 0.2404, 0.4085, 0.4064], ["Ta", 0.3048, 0.1033, 0.4575], ["O", 0.2187, 0.9917, 0.3921], ["Ta", 0.8551, 0.9075, 0.3748], ["O", 0.133, 0.6625, 0.4889], ["Mg", 0.5176, 0.6543, 0.317], ["O", 0.2846, 0.2562, 0.4228], ["Mg", 0.0164, 0.9928, 0.8469], ["Mg", 0.9387, 0.4683, 0.8399], ["O", 0.9027, 0.5582, 0.4282], ["O", 0.3072, 0.932, 0.4834], ["O", 0.7987, 0.2776, 0.83], ["O", 0.2141, 0.922, 0.5968], ["Ta", 0.4996, 0.9544, 0.47], ["O", 0.1417, 0.2854, 0.3422], ["O", 0.1088, 0.8666, 0.8234], ["Ta", 0.7764, 0.6071, 0.4075], ["Mg", 0.0729, 0.2487, 0.5616], ["O", 0.8618, 0.7283, 0.3461], ["O", 0.391, 0.212, 0.3197], ["O", 0.816, 0.7062, 0.6377], ["Mg", 0.5871, 0.9338, 0.356], ["O", 0.9186, 0.6917, 0.7431], ["O", 0.8617, 0.8058, 0.439], ["O", 0.796, 0.29, 0.4664], ["O", 0.3674, 0.8805, 0.8125], ["Mg", 0.7934, 0.0453, 0.6061], ["Mg", 0.3951, 0.7866, 0.6443], ["O", 0.3379, 0.495, 0.4735], ["O", 0.5831, 0.9965, 0.2265], ["O", 0.6662, 0.0257, 0.4302], ["Mg", 0.8085, 0.1085, 0.803], ["Ta", 0.0284, 0.5831, 0.7116], ["O", 0.9339, 0.0768, 0.4132], ["Ta", 0.6452, 0.8166, 0.7049], ["O", 0.5442, 0.5161, 0.283], ["O", 0.2304, 0.1574, 0.8367], ["O", 0.0092, 0.1953, 0.6336], ["O", 0.0176, 0.9942, 0.3274], ["O", 0.6655, 0.9384, 0.7594], ["Mg", 0.7395, 0.5651, 0.6962], ["Mg", 0.4745, 0.9364, 0.7485], ["O", 0.9147, 0.192, 0.7372], ["O", 0.4417, 0.7311, 0.7129], ["O", 0.9483, 0.7576, 0.5475], ["O", 0.8767, 0.2954, 0.3582], ["Mg", 0.1314, 0.5235, 0.6109], ["Mg", 0.8064, 0.4047, 0.6159], ["O", 0.1512, 0.5185, 0.6882], ["O", 0.6547, 0.3277, 0.2497], ["Mg", 0.3175, 0.0221, 0.8278], ["O", 0.6473, 0.4461, 0.6317], ["O", 0.0715, 0.5712, 0.783], ["Mg", 0.2659, 0.1096, 0.5704], ["O", 0.7196, 0.7627, 0.5376], ["O", 0.5313, 0.5269, 0.565], ["O", 0.0638, 0.4166, 0.545], ["O", 0.4821, 0.7808, 0.4914], ["O", 0.3227, 0.6544, 0.5851], ["O", 0.4471, 0.781, 0.2967], ["O", 0.6456, 0.7768, 0.3752], ["Mg", 0.2051, 0.1471, 0.3502], ["Ta", 0.5656, 0.3675, 0.3018], ["O", 0.7604, 0.4982, 0.8337], ["O", 0.2783, 0.0452, 0.7488], ["O", 0.1462, 0.0355, 0.5034], ["O", 0.4963, 0.1418, 0.4309], ["O", 0.1232, 0.7011, 0.3575], ["O", 0.0979, 0.4393, 0.4245], ["O", 0.5011, 0.1722, 0.8553], ["O", 0.5967, 0.1119, 0.3307], ["Mg", 0.0036, 0.498, 0.3717], ["Mg", 0.6343, 0.2677, 0.5059], ["O", 0.3798, 0.5619, 0.3727], ["Ta", 0.7564, 0.6288, 0.5706], ["O", 0.2731, 0.2964, 0.5774], ["O", 0.5167, 0.3468, 0.7704], ["Mg", 0.6983, 0.1804, 0.2633], ["O", 0.9761, 0.9785, 0.7674], ["Mg", 0.9486, 0.4733, 0.495], ["Mg", 0.7748, 0.229, 0.7039], ["Mg", 0.1468, 0.8138, 0.5326], ["O", 0.0834, 0.5961, 0.8857], ["Mg", 0.0269, 0.7974, 0.6294], ["O", 0.5984, 0.8439, 0.6271], ["O", 0.1504, 0.7863, 0.6993], ["Mg", 0.2418, 0.5792, 0.5138], ["O", 0.6091, 0.5444, 0.4484], ["Mg", 0.9159, 0.9091, 0.5108], ["O", 0.8402, 0.8029, 0.8605], ["O", 0.4043, 0.87, 0.3976], ["Mg", 0.0779, 0.8492, 0.335], ["O", 0.905, 0.227, 0.258], ["Mg", 0.5389, 0.0973, 0.6136], ["Ta", 0.318, 0.28, 0.78], ["O", 0.6836, 0.4275, 0.3635], ["Ta", 0.0054, 0.1122, 0.6977], ["Ta", 0.9402, 0.1904, 0.3242], ["Mg", 0.5196, 0.6677, 0.437], ["Ta", 0.2556, 0.7322, 0.2965], ["Mg", 0.7856, 0.6826, 0.7999], ["O", 0.4318, 0.2348, 0.513], ["O", 0.7699, 0.4631, 0.5415], ["Ta", 0.0826, 0.8914, 0.7489], ["O", 0.127, 0.5197, 0.3039], ["Mg", 0.4034, 0.043, 0.3504], ["O", 0.077, 0.9734, 0.6763], ["O", 0.8985, 0.0773, 0.5344], ["Mg", 0.2928, 0.0071, 0.6699], ["Ta", 0.4438, 0.3789, 0.6211], ["Mg", 0.8462, 0.1427, 0.4699], ["O", 0.562, 0.0664, 0.5336], ["O", 0.4135, 0.4621, 0.6765], ["O", 0.8236, 0.9569, 0.6737], ["O", 0.9922, 0.5835, 0.6291], ["O", 0.1996, 0.6878, 0.2246], ["O", 0.6124, 0.1525, 0.753], ["O", 0.4139, 0.1894, 0.6287], ["O", 0.7411, 0.2013, 0.6271], ["Ta", 0.6291, 0.2754, 0.8067], ["Mg", 0.6923, 0.2279, 0.3962], ["Mg", 0.4493, 0.4175, 0.4994], ["Mg", 0.2102, 0.7805, 0.4261], ["O", 0.4457, 0.9681, 0.6711], ["O", 0.7822, 0.0014, 0.325], ["O", 0.261, 0.9036, 0.2944], ["O", 0.3213, 0.4434, 0.7927], ["Mg", 0.3148, 0.5286, 0.7249], ["O", 0.6712, 0.6767, 0.7368], ["O", 0.9131, 0.0906, 0.8615], ["O", 0.831, 0.4326, 0.7083], ["Mg", 0.5285, 0.7205, 0.5637], ["H", 0.2213, 0.7586, 0.1978], ["H", 0.101, 0.4644, 0.2719], ["H", 0.6071, 0.9726, 0.1924], ["H", 0.5321, 0.9107, 0.2479], ["H", 0.7752, 0.8213, 0.8793], ["H", 0.9301, 0.1514, 0.8911], ["H", 0.0834, 0.613, 0.9229], ["H", 0.7347, 0.5071, 0.8697]]}, "structure_after_r2scan": {"lattice_angstrom": [[11.0, 0.0, 0.0], [-5.5, 9.526, 0.0], [0.0, 0.0, 25.189]], "sites_fractional": [["Mo", 0.2472, 0.7702, 0.0492], ["S", 0.9112, 0.4351, 0.9882], ["S", 0.914, 0.4375, 0.1117], ["Mo", 0.4131, 0.1039, 0.0492], ["S", 0.0807, 0.7724, 0.9884], ["S", 0.0803, 0.771, 0.1114], ["Mo", 0.2467, 0.2708, 0.049], ["S", 0.9132, 0.9378, 0.9875], ["S", 0.9133, 0.9379, 0.1117], ["Mo", 0.4132, 0.6037, 0.0492], ["S", 0.0797, 0.2706, 0.987], ["S", 0.0803, 0.271, 0.1112], ["Mo", 0.58, 0.9374, 0.0494], ["S", 0.2474, 0.604, 0.9869], ["S", 0.2465, 0.6027, 0.111], ["Mo", 0.5798, 0.4369, 0.0496], ["S", 0.2465, 0.1038, 0.9871], ["S", 0.247, 0.105, 0.1113], ["Mo", 0.7471, 0.7708, 0.0495], ["S", 0.4138, 0.4374, 0.9871], ["S", 0.4127, 0.4369, 0.1113], ["Mo", 0.9134, 0.1042, 0.0494], ["S", 0.5805, 0.7708, 0.9873], ["S", 0.5801, 0.7705, 0.1114], ["Mo", 0.7458, 0.2703, 0.05], ["S", 0.4136, 0.9371, 0.9872], ["S", 0.4127, 0.937, 0.1113], ["Mo", 0.9131, 0.6036, 0.0497], ["S", 0.5804, 0.2709, 0.9874], ["S", 0.5788, 0.2701, 0.1118], ["Mo", 0.08, 0.9384, 0.0497], ["S", 0.7467, 0.6033, 0.9875], ["S", 0.7464, 0.6037, 0.1116], ["Mo", 0.0802, 0.4374, 0.0491], ["S", 0.7463, 0.1043, 0.9874], ["S", 0.7473, 0.104, 0.1116], ["Mg", 0.1697, 0.7056, 0.8317], ["O", 0.1735, 0.2096, 0.7223], ["Ta", 0.2214, 0.384, 0.4076], ["Ta", 0.285, 0.077, 0.458], ["O", 0.1999, 0.969, 0.3916], ["Ta", 0.8357, 0.8814, 0.3744], ["O", 0.1135, 0.6351, 0.4902], ["Mg", 0.4979, 0.6255, 0.3169], ["O", 0.2641, 0.2302, 0.4242], ["Mg", 0.9968, 0.9712, 0.8468], ["Mg", 0.914, 0.4499, 0.8419], ["O", 0.8845, 0.5347, 0.4292], ["O", 0.2882, 0.9045, 0.4831], ["O", 0.7802, 0.2561, 0.834], ["O", 0.197, 0.8949, 0.5984], ["Ta", 0.4809, 0.9281, 0.4703], ["O", 0.1257, 0.2633, 0.3428], ["O", 0.0883, 0.8434, 0.8246], ["Ta", 0.7585, 0.5833, 0.4081], ["Mg", 0.0536, 0.2215, 0.5625], ["O", 0.8488, 0.7085, 0.347], ["O", 0.3762, 0.1891, 0.3205], ["O", 0.7956, 0.681, 0.6393], ["Mg", 0.5666, 0.9053, 0.3558], ["O", 0.8989, 0.6648, 0.7452], ["O", 0.8411, 0.7821, 0.4397], ["O", 0.7769, 0.2636, 0.4664], ["O", 0.3464, 0.8546, 0.8147], ["Mg", 0.7741, 0.0191, 0.6067], ["Mg", 0.3749, 0.7608, 0.6457], ["O", 0.3192, 0.4696, 0.4746], ["O", 0.5752, 0.9648, 0.2251], ["O", 0.6472, 0.9987, 0.4297], ["Mg", 0.7842, 0.0838, 0.8042], ["Ta", 0.0077, 0.5549, 0.714], ["O", 0.9164, 0.0544, 0.4116], ["Ta", 0.6238, 0.7888, 0.7061], ["O", 0.5278, 0.4895, 0.282], ["O", 0.2092, 0.1324, 0.8381], ["O", 0.9872, 0.1672, 0.6342], ["O", 0.0003, 0.9755, 0.3267], ["O", 0.6445, 0.9094, 0.7611], ["Mg", 0.7188, 0.5384, 0.6979], ["Mg", 0.4545, 0.9077, 0.7508], ["O", 0.8918, 0.165, 0.7385], ["O", 0.4203, 0.7034, 0.714], ["O", 0.9304, 0.7311, 0.5492], ["O", 0.8584, 0.2657, 0.358], ["Mg", 0.111, 0.4954, 0.6128], ["Mg", 0.7862, 0.3778, 0.6169], ["O", 0.1296, 0.4897, 0.6904], ["O", 0.6383, 0.2994, 0.249], ["Mg", 0.2978, 0.9977, 0.8294], ["O", 0.6291, 0.4206, 0.6329], ["O", 0.0524, 0.5424, 0.7857], ["Mg", 0.2473, 0.0824, 0.5718], ["O", 0.6997, 0.7352, 0.5389], ["O", 0.5117, 0.4996, 0.5662], ["O", 0.0433, 0.3893, 0.5465], ["O", 0.4627, 0.7545, 0.4919], ["O", 0.3019, 0.628, 0.5867], ["O", 0.4304, 0.7556, 0.2962], ["O", 0.6265, 0.7467, 0.3754], ["Mg", 0.1899, 0.1258, 0.3506], ["Ta", 0.5504, 0.3417, 0.3011], ["O", 0.7348, 0.4738, 0.8351], ["O", 0.2589, 0.0227, 0.7506], ["O", 0.128, 0.0077, 0.5047], ["O", 0.4763, 0.1134, 0.4307], ["O", 0.1042, 0.6756, 0.3579], ["O", 0.0784, 0.4149, 0.4247], ["O", 0.4807, 0.1466, 0.8582], ["O", 0.5778, 0.0844, 0.3301], ["Mg", 0.9822, 0.47, 0.3711], ["Mg", 0.616, 0.2423, 0.5062], ["O", 0.3601, 0.5369, 0.373], ["Ta", 0.7378, 0.6025, 0.5721], ["O", 0.2535, 0.2687, 0.5788], ["O", 0.4962, 0.316, 0.7714], ["Mg", 0.6828, 0.1521, 0.2632], ["O", 0.9532, 0.9507, 0.7679], ["Mg", 0.9293, 0.4467, 0.4956], ["Mg", 0.7509, 0.2005, 0.7052], ["Mg", 0.1291, 0.7884, 0.5334], ["O", 0.0448, 0.5919, 0.8895], ["Mg", 0.0078, 0.7712, 0.6307], ["O", 0.5771, 0.8167, 0.6281], ["O", 0.1313, 0.7594, 0.7019], ["Mg", 0.2217, 0.552, 0.5157], ["O", 0.5912, 0.5177, 0.4491], ["Mg", 0.8958, 0.8814, 0.5123], ["O", 0.8211, 0.7808, 0.8628], ["O", 0.3844, 0.842, 0.3971], ["Mg", 0.0622, 0.8283, 0.335], ["O", 0.8881, 0.1959, 0.2584], ["Mg", 0.519, 0.069, 0.6142], ["Ta", 0.2976, 0.2506, 0.7804], ["O", 0.6698, 0.4073, 0.3622], ["Ta", 0.9824, 0.0857, 0.6989], ["Ta", 0.924, 0.1607, 0.3249], ["Mg", 0.5009, 0.6412, 0.4377], ["Ta", 0.2387, 0.7083, 0.298], ["Mg", 0.7662, 0.6611, 0.8013], ["O", 0.4128, 0.2079, 0.5132], ["O", 0.7505, 0.4368, 0.5424], ["Ta", 0.062, 0.8655, 0.7497], ["O", 0.1059, 0.496, 0.3029], ["Mg", 0.386, 0.0185, 0.3517], ["O", 0.0582, 0.9475, 0.6776], ["O", 0.8796, 0.0502, 0.5344], ["Mg", 0.2751, 0.982, 0.6719], ["Ta", 0.4245, 0.3523, 0.6223], ["Mg", 0.8284, 0.1166, 0.4698], ["O", 0.5441, 0.0397, 0.5337], ["O", 0.3945, 0.4346, 0.6783], ["O", 0.8017, 0.9297, 0.675], ["O", 0.9709, 0.5562, 0.6319], ["O", 0.1832, 0.6707, 0.2252], ["O", 0.5949, 0.1234, 0.7574], ["O", 0.3962, 0.1632, 0.6295], ["O", 0.7207, 0.175, 0.6283], ["Ta", 0.6089, 0.2492, 0.8095], ["Mg", 0.6742, 0.1971, 0.3964], ["Mg", 0.4309, 0.3915, 0.5002], ["Mg", 0.1909, 0.7497, 0.4269], ["O", 0.4288, 0.9437, 0.6733], ["O", 0.7609, 0.9725, 0.3252], ["O", 0.2455, 0.88, 0.2951], ["O", 0.3041, 0.4153, 0.7942], ["Mg", 0.2952, 0.5008, 0.7267], ["O", 0.6502, 0.6495, 0.7385], ["O", 0.8906, 0.0655, 0.8629], ["O", 0.8101, 0.4051, 0.7115], ["Mg", 0.5084, 0.694, 0.565], ["H", 0.2073, 0.7493, 0.2021], ["H", 0.0816, 0.4395, 0.2712], ["H", 0.616, 0.9326, 0.1986], ["H", 0.5177, 0.8841, 0.2488], ["H", 0.7557, 0.8036, 0.8788], ["H", 0.92, 0.1421, 0.8872], ["H", 0.0161, 0.6445, 0.9113], ["H", 0.7049, 0.4822, 0.8704]]}, "definitions": "The barrier for holes is the channel's valence edge less the insulator's, and that for electrons is the insulator's conduction edge less the channel's. By our own rule, the glass's valence edge passes over one filled level for every 20 anions, which in oxides usually puts it 0.2 to 0.7 eV under the highest, and with nitrogen can put it further. Its conduction edge passes over up to as many empty levels that are spread over fewer than ten atoms.", "run_times": ["r²SCAN and HSE06 on the channel in our DFT code, 2 runs (3 to 12 atoms): 8 to 30 s each on 16 vCPUs (AMD EPYC, Intel Xeon).", "melt, quench and vibrations of the glass with PET-MAD, 6 runs (115 atoms): 2,219 to 2,625 s each on 4 vCPUs (AMD EPYC).", "r²SCAN relaxation of the glass in our DFT code, 6 runs (115 atoms): 159 to 523 s each on 16 vCPUs (AMD EPYC).", "levels of the glass in our DFT code, once with HSE06 and twice with dielectric-dependent PBE0, 6 runs (115 atoms): 299 to 588 s each on 16 vCPUs (AMD EPYC).", "melt and quench of the film with PET-MAD, 16 runs (142 atoms): 859 to 3,323 s each on 4 vCPUs (AMD EPYC, Intel Xeon).", "relaxation of the sheet on the film with PET-MAD and D3, 16 runs (178 atoms): 377 to 754 s each on 4 vCPUs (AMD EPYC, Intel Xeon).", "r²SCAN+rVV10 relaxation of the stack in our DFT code, 16 runs (178 atoms): 63 to 123 s each on 16 vCPUs (AMD EPYC)."]}